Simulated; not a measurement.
{"formula": "Sc2Te3", "space_group": "Fddd", "property": "Seebeck coefficient against doping and temperature", "of": {"carriers": "electrons"}, "method": {"name": "Boltzmann equation at a constant relaxation time, on HSE06's bands with spin–orbit coupling, as our own script fitted them to its levels and r²SCAN's", "program": "The DFT code and BoltzTraP2 26.3.1", "known_error": "In our tests on five undoped semimetals at 300 K, it had the wrong sign in two, and missed the measured coefficients by 8 to 79 μV/K, while it gave another, Fe₂VAl, a false gap of about 1 eV. In later tests with the DFT code on ScAs and WSi₂, whose bands overlap by over 1 eV, it had the right signs, and missed their small coefficients by up to 7 μV/K. In our tests on 16 doped crystals with gaps under 1 eV in r²SCAN, it missed 66 measured coefficients by 20 μV/K in the median, and nine in ten by under 70."}, "notes": ["BoltzTraP2 interpolated the bands from 236 k-points that symmetry leaves distinct, and misses further points near the edges by about 2 meV.", "The undoped values hang on the gap, and the coefficient above all on the assumption that electrons and holes have the same relaxation time. At 300 K they hold only for a perfect crystal, since a real one's defects can outnumber so few carriers.", "Each mass is that of one parabolic band with as many electrons and the same conductivity or Seebeck coefficient. Those are of the electrons alone, and count the undoped crystal's own among them.", "The values without an axis are for grains of all orientations side by side.", "While one sign of carrier conducts, the coefficient depends on how the relaxation time changes with energy, and not on its length. The second set of values has scattering in proportion to the density of states, which in doped crystals missed measurements by more, nearly always falling short, and sometimes had the wrong sign.", "The highest power factor is sought among the dopings of 10¹⁷ to 10²¹ per cm³ that give the coefficient the carriers' own sign, and leave the Fermi level within 0.5 eV of the gap.", "Doping only moves the Fermi level in the static crystal's bands, which is crude at 10²¹ per cm³. Phonon drag and polarons are left out, and whether the crystal can be so doped or so heated isn't calculated.", "The remaining notes are on the crystal's structure and ground state.", "With spin–orbit coupling a gap in r²SCAN+rVV10 is usually too narrow, so it needn't be nearer the real one than the gap without."], "caution": "The crystal's structure or ground state is in some doubt; see the notes after the results.", "structure": {"origin_choice": 2, "cell": {"a": 8.255, "b": 11.661, "c": 24.681}, "sites": [["Sc", "16g", 0.125, 0.125, 0.0428], ["Sc", "16g", 0.125, 0.125, 0.3746], ["Te", "16e", 0.378, 0.125, 0.125], ["Te", "32h", 0.1247, 0.3749, 0.5419]], "relaxed_in": "r²SCAN+rVV10", "starting_structure": "a measured one from the Crystallography Open Database"}, "values": {"net_doping_per_cm3": [1e+18, 1e+19, 1e+20, 1e+21], "seebeck_coefficient_microvolt_per_K": {"300 K": [-479, -294, -120, -30], "600 K": [-52, -306, -192, -58], "900 K": [-9, -109, -226, -82]}, "seebeck_coefficient_with_scattering_by_density_of_states_microvolt_per_K": {"300 K": [-394, -243, -83, -10], "600 K": [182, -111, -142, -23], "900 K": [146, 104, -140, -37]}, "seebeck_coefficient_by_axis_microvolt_per_K": {"a": {"300 K": [-480, -294, -121, -30], "600 K": [-68, -312, -194, -57], "900 K": [-24, -123, -229, -80]}, "b": {"300 K": [-478, -293, -121, -28], "600 K": [-46, -304, -192, -56], "900 K": [-4, -104, -226, -83]}, "c": {"300 K": [-479, -294, -118, -33], "600 K": [-42, -300, -188, -60], "900 K": [0, -99, -223, -81]}}, "conductivity_over_relaxation_time_1e18_per_ohm_m_s": {"300 K": [0.082, 0.81, 7.7, 56], "600 K": [0.47, 0.86, 7.2, 54], "900 K": [1.9, 1.9, 6.8, 52]}, "conductivity_over_relaxation_time_by_axis_1e18_per_ohm_m_s": {"a": {"300 K": [0.085, 0.84, 8.1, 62], "600 K": [0.48, 0.9, 7.6, 60], "900 K": [1.9, 2.0, 7.2, 57]}, "b": {"300 K": [0.079, 0.77, 7.4, 52], "600 K": [0.46, 0.83, 6.9, 52], "900 K": [1.9, 1.9, 6.6, 50]}, "c": {"300 K": [0.082, 0.8, 7.7, 52], "600 K": [0.48, 0.85, 7.0, 52], "900 K": [1.9, 1.9, 6.6, 50]}}, "undoped_seebeck_coefficient_microvolt_per_K": {"300 K": 47, "600 K": 12, "900 K": 2}, "undoped_seebeck_coefficient_with_scattering_by_density_of_states_microvolt_per_K": {"300 K": 362, "600 K": 204, "900 K": 149}, "undoped_seebeck_coefficient_by_axis_microvolt_per_K": {"a": {"300 K": 26, "600 K": -4, "900 K": -12}, "b": {"300 K": 52, "600 K": 18, "900 K": 7}, "c": {"300 K": 64, "600 K": 21, "900 K": 11}}, "undoped_conductivity_over_relaxation_time_1e18_per_ohm_m_s": {"300 K": 0.014, "600 K": 0.48, "900 K": 1.9}, "undoped_conductivity_over_relaxation_time_by_axis_1e18_per_ohm_m_s": {"a": {"300 K": 0.014, "600 K": 0.48, "900 K": 1.9}, "b": {"300 K": 0.014, "600 K": 0.47, "900 K": 1.9}, "c": {"300 K": 0.014, "600 K": 0.48, "900 K": 1.9}}, "undoped_carriers_of_each_sign_per_cm3": {"300 K": 7.1e+16, "600 K": 2.6e+18, "900 K": 1.2e+19}, "fermi_level_above_the_conduction_band_bottom_eV": {"300 K": [-0.08, -0.02, 0.07, 0.33], "600 K": [-0.16, -0.1, 0.04, 0.32], "900 K": [-0.19, -0.16, -0.01, 0.3]}, "conductivity_mass_in_electron_masses": {"300 K": [0.35, 0.35, 0.36, 0.51], "600 K": [0.38, 0.38, 0.39, 0.52], "900 K": [0.41, 0.42, 0.43, 0.54]}, "seebeck_mass_in_electron_masses": {"300 K": [0.97, 0.97, 0.97, 1.0], "600 K": [0.97, 0.97, 0.97, 0.98], "900 K": [0.96, 0.96, 0.96, 0.95]}, "highest_power_factor_over_relaxation_time_1e10_W_per_m_K2_s": {"300 K": 11, "600 K": 28, "900 K": 45}, "doping_at_that_power_factor_per_cm3": {"300 K": 8e+19, "600 K": 2e+20, "900 K": 3e+20}, "seebeck_coefficient_at_that_power_factor_microvolt_per_K": {"300 K": -138, "600 K": -150, "900 K": -151}, "gap_of_these_bands_eV": 0.26}, "ground_state": {"method": "r²SCAN+rVV10", "program": "dft", "energy_above_hull_meV_per_atom": 0, "magnetic_order": "none"}, "notes_on_the_results": {"notes": ["The bands are r²SCAN's, corrected by a fit to HSE06's own levels at 34 k-points. Near the edges the fit misses a point that is left out of it by about 2 meV, on average.", "The bands have a gap of 0.26 eV, against an overlap of 0.03 eV in r²SCAN with spin–orbit coupling. HSE06 was made self-consistent on a thin k-mesh, which can widen a narrow gap by about 0.05 eV.", "Within 0.3 eV of their bottom, the conduction bands have minima at Γ (one valley), at the zone-boundary point k = (0, 1, 0) (one valley, shared by 2 bands) and at a point near k = (0.7, 0, 0) (2 valleys, 0.27 eV higher). Here k is in the reciprocal axes of the conventional cell. Valleys with a barrier of under 15 meV between them count as one.", "The undoped crystal's own electrons and holes change the coefficient by 10 μV/K or more up to 10¹⁸ per cm³ at 300 K, up to 10¹⁹ at 600 K and up to 10²⁰ at 900 K, and the second set's often at heavier doping and lower temperature too. Those values hang on the gap, and on giving electrons and holes the same relaxation time.", "The remaining notes are on the crystal's structure and ground state.", "In r²SCAN+rVV10, a gap as narrow as this crystal's is often half the real one, or less."]}, "run_times": {"this_property": ["r²SCAN single point (20 atoms, 25 k-points): 12 s on 4 vCPUs (AMD EPYC).", "r²SCAN single point (20 atoms, 96 k-points): 12 s on 16 vCPUs (AMD EPYC).", "r²SCAN single point with band energies, 2 runs (20 atoms, 48 k-points): 14 s (bands at 18 k-points) and 26 s (bands at 63 k-points) on 16 vCPUs (AMD EPYC).", "r²SCAN+SOC single point with band energies, 10 runs (20 atoms, 32 k-points): from 28 s (bands at 4 k-points) to 90 s (bands at 42 k-points) on 16 vCPUs (AMD EPYC), summing to 11 min.", "Gaussian-process model of a hybrid's correction to the bands, 3 runs: 1 to 2 s each on 4 vCPUs (Intel Xeon), summing to 4 s.", "HSE06+SOC single point with band energies, 5 runs (20 atoms, 9 k-points, bands at 6 k-points, light settings): 3.1 to 3.8 min each on 32 vCPUs (AMD EPYC), summing to 17 min.", "BoltzTraP2, band interpolation and Boltzmann transport (20 atoms, 10 bands, 236 irreducible k-points): 5 s on 4 vCPUs (Intel Xeon).", "BoltzTraP2, band interpolation and search for valleys (20 atoms, 10 bands, 236 irreducible k-points): 4 s on 4 vCPUs (Intel Xeon).", "Together these used 12 vCPU-hours."]}}